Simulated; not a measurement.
{"formula": "Cr2TaTe6", "space_group": "C2/m", "property": "relaxed structure and formation energy", "method": {"name": "r²SCAN+rVV10", "program": "dft", "known_error": "On layered crystals in our tests, it missed measured formation enthalpies by 0.08 eV per atom and volumes by 1.9% on average. Its competing phases and elements may have used any of our builds. Put on one zero, their energies agreed within 0.13 meV per atom in nine of ten, but about one magnetic run in fifty ended in another state."}, "notes": ["A learned potential took the relaxation's first steps, and DFT finished it. No distortion of lower symmetry was looked for, except any that an order of spins or orbitals brings, so the crystal may be unstable against one.", "The values with spin–orbit coupling rest on a further run, with no atom moved and the spins started along c. All the others leave it out.", "The hull is built from a list of measured and predicted phases of these elements, in the same method. Most of those were relaxed by a learned potential and then loosely by DFT, which in a few left the potential's cell as it was.", "In our tests the cohesive energies of 22 transition metals missed by 0.4 eV per atom on average, and a compound carries its elements' errors in proportion.", "The states at the Fermi level are averaged over about 0.1 eV.", "A label such as Te1 counts that element's sites, in the structure's order.", "The formation energy is relative to antiferromagnetic bcc Cr, bcc Ta and trigonal Te.", "Our list of phases has no other structure of this formula, so none was compared.", "r²SCAN+rVV10 can give a metal moments that are too large, or that the real one lacks, and can choose the wrong order."], "caution": "Some of these results are doubtful; see the notes after them.", "structure": {"cell": {"a": 13.686, "b": 3.774, "c": 10.951, "beta": 118.64}, "sites": [["Cr", "4i", 0.3371, 0, 0.6736], ["Ta", "2a", 0, 0, 0], ["Te", "4i", 0.0011, 0, 0.2536], ["Te", "4i", 0.3245, 0, 0.4193], ["Te", "4i", 0.3296, 0, 0.9169]], "relaxed_in": "r²SCAN+rVV10", "before_relaxation": {"source": "a calculated one from the Alexandria database", "space_group": "C2/m", "cell": {"a": 14.518, "b": 3.76, "c": 11.079, "beta": 120.78}, "sites": [["Cr", "4i", 0.3404, 0, 0.6787], ["Ta", "2a", 0, 0, 0], ["Te", "4i", 0.0064, 0, 0.2561], ["Te", "4i", 0.3164, 0, 0.4187], ["Te", "4i", 0.3341, 0, 0.918]]}}, "values": {"formation_energy_eV_per_atom": -0.386, "energy_above_hull_meV_per_atom": 21, "cohesive_energy_eV_per_atom": 3.81, "band_gap_eV": 0.0, "states_at_fermi_level_per_eV_per_atom": 0.3, "unenhanced_sommerfeld_coefficient_mJ_per_K2_per_mol_of_atoms": 0.71, "density_g_per_cm3": 7.03, "volume_Å3_per_atom": 27.58, "magnetic_order": "ferromagnetic", "kind_of_order_is_decided_in_this_method": false, "net_moment_μB_per_formula_unit": 5.6, "formation_energy_with_spin_orbit_eV_per_atom": -0.388, "band_gap_with_spin_orbit_eV": 0.0, "states_at_fermi_level_with_spin_orbit_per_eV_per_atom": 0.29, "dimensions_of_bonding": 2, "is_polar": false, "nearest_neighbours_Å": {"Cr–Te": 2.71, "Ta–Te": 2.77}, "neighbours": {"Cr": "6 Te (4 at 2.71 and 2 at 2.72 Å) [CrTe₆ octahedron, angles 87 to 97°]", "Ta": "6 Te (2 at 2.77 and 4 at 2.79 Å) [TaTe₆ octahedron, angles 85 to 95°]", "Te1": "2 Cr at 2.72 Å and 1 Ta at 2.77 Å", "Te2": "3 Cr at 2.71 Å", "Te3": "1 Cr at 2.71 Å and 2 Ta at 2.79 Å"}, "shortest_distances_of_other_pairs_Å": {"Cr–Ta": 3.7, "Cr–Cr": 3.77, "Ta–Ta": 3.77}, "lowest_mixture_of_other_formulas": [{"formula": "Cr5Te8", "space_group": "C2/m", "share_of_atoms": 0.578, "formation_energy_eV_per_atom": -0.442, "structure_is_from": "the Materials Project"}, {"formula": "TaTe4", "space_group": "P4/ncc", "share_of_atoms": 0.222, "formation_energy_eV_per_atom": -0.297, "structure_is_from": "the Materials Project"}, {"formula": "TaTe2", "space_group": "C2/m", "share_of_atoms": 0.2, "formation_energy_eV_per_atom": -0.428, "structure_is_from": "the Materials Project"}], "energy_above_that_mixture_meV_per_atom": 21}, "notes_on_the_results": {"notes": ["Through its 6 Te, Cr shares edges with 4 Cr and 2 Ta. Through its 6 Te, Ta shares edges with 4 Cr and 2 Ta.", "The strongest bonds, judged by their lengths, form layers, and the shortest contact between those is Te–Te at 3.93 Å.", "The magnetic order is undecided, since the lowest states are too close to rank with confidence.", "Its electrons could fill whole bands, but these overlap the next by at least 1.68 eV."]}, "run_times": {"relaxation_and_ground_state": ["The learned potential PET-OMat, first guess at the structure, which DFT may not use (9 atoms): 20 s on 4 vCPUs (AMD EPYC).", "r²SCAN+rVV10 single point (9 atoms, 36 k-points, spin-polarised): 14 s on 4 vCPUs (AMD EPYC).", "r²SCAN+rVV10 single point, 18 runs (spin-polarised, light settings): from 11 s (9 atoms, 225 k-points) to 70 s (36 atoms, 60 k-points) on 16 vCPUs (AMD EPYC), summing to 7.3 min.", "r²SCAN+rVV10 relaxation, 4 runs (spin-polarised): from 33 s (9 atoms, 144 k-points, 8 steps) to 67 s (18 atoms, 225 k-points, 4 steps) on 16 vCPUs (AMD EPYC), summing to 3.2 min.", "r²SCAN+rVV10 single point with band energies (9 atoms, 450 k-points, bands at 239 k-points, spin-polarised): 42 s on 16 vCPUs (AMD EPYC).", "r²SCAN+rVV10 single point with density of states (9 atoms, 108 k-points, 864-point k-mesh for the density of states, spin-polarised): 25 s on 16 vCPUs (AMD EPYC).", "r²SCAN+rVV10+SOC single point with density of states (9 atoms, 108 k-points, 864-point k-mesh for the density of states): 73 s on 16 vCPUs (AMD EPYC).", "Together these used 3.5 vCPU-hours."]}}